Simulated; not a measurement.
{"formula": "C16H12Cd3N2O16", "space_group": "P-1", "property": "Bader charges", "method": {"name": "r²SCAN+rVV10, with Bader's analysis of the density", "program": "our DFT code", "known_error": "In our tests on over 100 crystals, our DFT code's and VASP's mean charges of an element differed by 0.01 e in the median, and by about 0.3 e at most, in perchlorates, where our DFT code's match a calculation with all the electrons."}, "notes": ["Sites are numbered by element in the order of the structure's list, and are given only where an element's atoms differ by 0.05 e or more.", "A Bader charge is not an oxidation state: in a salt it's usually smaller, and in an alloy it also counts how the atoms share the space.", "Our own script averages the atoms' charges, and gives any maximum of the density on a bond between two like atoms of a non-metal or metalloid to those atoms.", "The remaining notes are on the crystal's structure and ground state.", "The gap in r²SCAN+rVV10 is typically 20 to 30% too narrow, by our tests."], "values": {"mean_charges_e": {"N": -1.33, "H": 0.48, "Cd": 1.44, "C": 0.79, "O": -1.25}, "charges_of_unlike_sites_e": {"H1": 0.64, "H2": 0.15, "H3": 0.64, "H4": 0.15, "H5": 0.64, "H6": 0.64, "C1": 1.77, "C2": -0.03, "C3": 0.0, "C4": -0.02, "C5": 0.54, "C6": 1.77, "C7": 0.55, "C8": 1.75}, "mean_basin_volumes_Å3": {"N": 11.8, "H": 3.0, "Cd": 14.5, "C": 7.2, "O": 16.5}}, "structure": {"cell": {"a": 6.479, "b": 8.337, "c": 9.962, "alpha": 109.06, "beta": 98.72, "gamma": 98.85}, "sites": [["N", "2i", 0.3089, 0.1359, 0.5488], ["H", "2i", 0.0382, 0.3517, 0.1115], ["H", "2i", 0.1256, 0.7819, 0.6235], ["H", "2i", 0.2086, 0.7204, 0.9355], ["H", "2i", 0.2081, 0.8275, 0.2161], ["H", "2i", 0.4618, 0.2405, 0.1229], ["H", "2i", 0.5265, 0.6584, 0.984], ["Cd", "1a", 0, 0, 0], ["Cd", "2i", 0.428, 0.4363, 0.6734], ["C", "2i", 0.0845, 0.5884, 0.3354], ["C", "2i", 0.1583, 0.7814, 0.4109], ["C", "2i", 0.1711, 0.8588, 0.5591], ["C", "2i", 0.2178, 0.8844, 0.3321], ["C", "2i", 0.2508, 0.037, 0.6243], ["C", "2i", 0.2765, 0.1287, 0.7857], ["C", "2i", 0.2892, 0.0626, 0.4056], ["C", "2i", 0.3554, 0.1822, 0.3275], ["O", "2i", 0.0737, 0.7383, 0.9666], ["O", "2i", 0.0859, 0.4873, 0.6478], ["O", "2i", 0.2041, 0.515, 0.2565], ["O", "2i", 0.224, 0.0345, 0.8557], ["O", "2i", 0.3087, 0.1199, 0.1906], ["O", "2i", 0.3508, 0.2905, 0.8369], ["O", "2i", 0.4482, 0.6629, 0.8927], ["O", "2i", 0.4584, 0.3336, 0.4052]], "relaxed_in": "r²SCAN+rVV10", "starting_structure": "a measured one from the Crystallography Open Database"}, "ground_state": {"method": "r²SCAN+rVV10", "program": "our DFT code", "energy_above_hull_meV_per_atom": 140, "magnetic_order": "none"}, "run_times": {"this_property": ["Our DFT code, r²SCAN+rVV10 single point with Bader charges (49 atoms, 96 k-points): 42 s on 16 vCPUs (AMD EPYC)."]}}